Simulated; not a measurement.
{"formula": "NpSb", "space_group": "Fm-3m", "property": "Bader charges", "method": {"name": "r²SCAN+rVV10, with Bader's analysis of the density", "program": "our DFT code", "known_error": "In our tests on over 100 crystals, our DFT code's and VASP's mean charges of an element differed by 0.01 e in the median, and by about 0.3 e at most, in perchlorates, where our DFT code's match a calculation with all the electrons."}, "notes": ["A Bader charge is not an oxidation state: in a salt it's usually smaller, and in an alloy it also counts how the atoms share the space.", "Our own script averages the atoms' charges, and gives any maximum of the density on a bond between two like atoms of a non-metal or metalloid to those atoms.", "Electrons between the atoms, as in an electride, count as an atom's unless the density has a maximum there.", "The values leave out spin–orbit coupling.", "The remaining notes are on the crystal's structure and ground state.", "A partly filled 5f shell has several states in r²SCAN, and a calculation can end in one that is up to 0.1 eV per atom above the lowest, with another gap and another ranking of the magnetic orders. In our tests, r²SCAN's volumes for metals with moments on uranium, plutonium or americium ran from 6% too small to 15% too large.", "The ground state's moments on neptunium are the spins alone, without the orbital moments that spin–orbit coupling brings. The real moments on neptunium, and their order, may be quite different, and in many such metals they vanish.", "DFT can miss strong correlation in the 5f bands of neptunium, so the real states at the Fermi level may be quite different.", "r²SCAN+rVV10 can give a metal moments that are too large, or that the real one lacks, and can choose the wrong order."], "caution": "The crystal's structure or ground state is in some doubt; see the notes after the results.", "structure": {"cell": {"a": 6.311}, "sites": [["Np", "4a", 0, 0, 0], ["Sb", "4b", 0.5, 0.5, 0.5]], "relaxed_in": "r²SCAN+rVV10", "starting_structure": "a measured one from the Crystallography Open Database"}, "values": {"mean_charges_e": {"Np": 1.48, "Sb": -1.48}, "mean_basin_volumes_Å3": {"Np": 24.2, "Sb": 38.7}}, "ground_state": {"method": "r²SCAN+rVV10", "program": "our DFT code", "energy_above_hull_meV_per_atom": 0, "magnetic_order": "ferromagnetic", "kind_of_order_is_decided_in_this_method": false}, "notes_on_the_results": {"notes": ["The remaining notes are on the crystal's structure and ground state.", "The magnetic order is undecided, since an order that lay near or below parallel spins in rougher runs has no final run on this structure.", "A distortion to a lower symmetry strains the crystal by up to 0.4%, which is averaged out in the structure that is given."]}, "run_times": {"this_property": ["Our DFT code, r²SCAN+rVV10 single point with Bader charges (8 atoms, 392 k-points, spin-polarised): 48 s on 16 vCPUs (AMD EPYC)."]}}